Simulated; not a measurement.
{"formula": "Li2CaBr4", "space_group": "C2/m", "property": "lattice thermal conductivity", "of": {"temperature_K": 600}, "method": {"name": "the phonons' Boltzmann equation with three-phonon, four-phonon and isotope scattering, and wave-like tunnelling between branches, on forces from r²SCAN+rVV10", "program": "The DFT code, phono3py 4.13 and FourPhonon 1.3, with our own scripts for the force constants", "known_error": "In our tests near 300 K, some in PBEsol, crystals that were too anharmonic for this method or had imaginary modes came out at 0.3 to 4 times the measured value."}, "notes": ["The crystal is taken as perfectly ordered, and any mixing of its elements on one kind of site, as in a solid solution, would usually lower the conductivity, and greatly if their masses differ widely.", "An element's sites are numbered in the order in which the structure lists them.", "Wavevectors q are in the reciprocal axes of the conventional cell.", "The remaining notes are on the crystal's structure and ground state.", "The gap of a halide in r²SCAN+rVV10 is typically 25 to 35% too narrow, by our tests."], "caution": "Some of these results are doubtful; see the notes after them.", "values": {"conductivity_W_per_m_K": null}, "structure": {"cell": {"a": 13.595, "b": 4.269, "c": 6.922, "beta": 105.65}, "sites": [["Li", "4i", 0.3167, 0, 0.3928], ["Ca", "2a", 0, 0, 0], ["Br", "4i", 0.1291, 0, 0.4097], ["Br", "4i", 0.3751, 0, 0.0826]], "relaxed_in": "r²SCAN+rVV10", "starting_structure": "a calculated one from the Alexandria database"}, "ground_state": {"method": "r²SCAN+rVV10", "program": "dft", "energy_above_hull_meV_per_atom": 21, "magnetic_order": "none"}, "notes_on_the_results": {"notes": ["The conductivity isn't settled, since in displacements as large as thermal motion's at 600 K the cubic forces are 42.6% of the harmonic ones, and we trust force constants of the lattice at rest only up to 30%. The fitted force constants give no imaginary phonon.", "Its phonons' widths are on average 10.1% of their frequencies, where we trust this perturbation theory only up to 8%. Without four-phonon scattering, whose calculated rates are unsure once they are so high, the mean width would be 5.5%. The solution itself came to 0.73 W/(m K), as a mean over directions. That and the figures below may be far off, and count as no values. In our tests, crystals that were too anharmonic mostly came out at 0.4 to 0.9 times their measured conductivities, but CuI at 4 times. The force constants were fitted to the forces in 206 randomly displaced supercells, with Born charges found by perturbation theory with r²SCAN.", "By direction, the solution came to 0.58 W/(m K) along a, 0.91 along b and 0.70 along c.", "The heat capacity is 1.47 MJ/(m³ K). In displacements as large as classical thermal motion's, the cubic forces are 43% of the harmonic ones. The strongest bonds set that figure, which says little of a loosely held atom. Over all the modes, most of which carry little heat, the phonons' widths are on average 10.1% of their frequencies, and would be 5.5% without four-phonon scattering. Four-phonon collisions make 32% of the scattering of those that carry the heat.", "Half of the heat is carried by phonons below 37 cm⁻¹, and nine tenths below 104, in a spectrum that reaches 387 and whose widest gap runs from 141 to 176. Half is carried by free paths of over 3.2 nm, in modes that hold 3.5% of the heat capacity. Half is carried by phonons that are faster than 1.4 km/s, and half by those that live longer than 2.5 ps. These medians follow whichever modes still carry the heat, so more scattering can raise them.", "By frequency, in steps of 20 cm⁻¹ from zero, the shares of the heat are 25, 28, 18, 11, 8, 4, 1, 0, 0 and 1%, with 5% above 200. By branch, counted from the lowest at each wavevector, the first 6 carry 22, 24, 15, 6, 7 and 4%, and the other 15 together 22%.", "These are the 8 modes with the largest shares of the heat on this mesh of 1,530 wavevectors, each with its number of equivalent wavevectors, its frequency, speed and lifetime, and their joint share: branch 1 at q = (1/5, 0, 0), ×2, 6 cm⁻¹, 2.2 km/s, 36 ps, 1.6%; branch 2 at q = (0, 0, 1/9), ×2, 9 cm⁻¹, 1.6 km/s, 51 ps, 1.4%; branch 3 at q = (0, 0, 1/9), ×2, 14 cm⁻¹, 3.1 km/s, 14 ps, 1.4%; branch 1 at q = (0, 1/17, 0), ×2, 7 cm⁻¹, 1.6 km/s, 57 ps, 1.3%; branch 3 at q = (0, 1/17, 0), ×2, 15 cm⁻¹, 3.2 km/s, 14 ps, 1.2%; branch 1 at q = (0, 0, 1/9), ×2, 8 cm⁻¹, 2.4 km/s, 19 ps, 1.1%; branch 1 at q = (1/5, 1/17, 0), ×4, 9 cm⁻¹, 1.7 km/s, 23 ps, 1.0%; branch 2 at q = (1/5, 1/17, −1/9), ×4, 14 cm⁻¹, 1.7 km/s, 21 ps, 1.0%. The modes nearest Γ also stand for the longer waves that the mesh misses, so their shares, and those of the lowest frequencies, depend on the mesh. The four-phonon rates are sampled at random, so the lifetime and share of a mode that is scattered mostly that way can be far off.", "It would be 42% higher without four-phonon scattering, the same with one isotope of each element, and 2% lower by relaxation times, which treat every collision as resisting the flow. Tunnelling between modes gives 24% of it, or 0.18 W/(m K), which is left out of the shares of the heat above. Our own correction for the longest sound waves, which phono3py's mesh samples poorly, gives 6% of the conductivity. In grains of 100 nm, whose walls scatter every phonon, it is 0.67 W/(m K), or 92% as much. That includes 0.18 W/(m K) of tunnelling, which was calculated again with the walls' scattering added to the modes' widths. Of the heat in those grains, tunnelling aside, half is carried below 42 cm⁻¹ and nine tenths below 110, and the lowest three branches carry 57%. With tunnelling, the conductivity within such a grain is 0.53 W/(m K) along a, 0.85 along b and 0.63 along c. Tunnelling isn't calculated again for the mean values without four-phonon scattering and with one isotope of each element, but is held at 0.18 W/(m K).", "By the fitted force constants, the lowest optical mode at Γ is 48 cm⁻¹, moving the atoms mostly along a, with 89% of its kinetic energy on Br (47% on Br2 and 42% on Br1); and the lowest mode of the waves that double the cell, at the zone-boundary point q = (1, 0, 0), is 19 cm⁻¹, moving the atoms mostly along c, with 84% of its kinetic energy on Br (46% on Br1 and 38% on Br2) and 11% on Ca. Under 40 cm⁻¹ the fit can be off by tens of cm⁻¹, and can hide a weak instability. A mode can be low because its atoms are heavy, so these shares needn't show which atom is held most loosely.", "At 600 K its phonons are strongly damped. Heat then also shifts their frequencies, which is left out, and can change the value by a third or more.", "A separate calculation of its harmonic spectrum, by frozen waves, found no imaginary mode at its own wavevectors."]}, "run_times": {"this_property": ["Drawing of randomly displaced supercells: 1 s on 4 vCPUs (AMD EPYC).", "r²SCAN+rVV10 single point, 166 runs: from 5 s (21 atoms, 4 k-points) to 28 s (28 atoms, 2×2×2 k-mesh) on 4 vCPUs, summing to 44 min.", "r²SCAN+rVV10 single point, 44 runs: from 5 s (35 atoms, 6 k-points) to 16 s (35 atoms, 2×2×2 k-mesh) on 16 vCPUs, summing to 6.5 min.", "r²SCAN DFPT permittivity and Born charges with their ground state (7 atoms, 72 k-points, further k-points of its own for the field's response): 8 s on 16 vCPUs (Intel Xeon).", "phono3py and FourPhonon, phonon Boltzmann transport with three-phonon scattering and randomly sampled four-phonon processes, after a fit of force constants to given forces (7 atoms, 1,530 three-phonon q-points): 5.3 min on 16 vCPUs (AMD EPYC).", "Together these used 6.1 vCPU-hours."]}}